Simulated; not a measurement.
{"formula": "Sr7H12Br2", "space_group": "P-6", "property": "electric field gradients and quadrupole couplings", "method": {"name": "r²SCAN", "program": "dft", "known_error": "In our tests on 74 crystals, 83 quadrupole couplings of various elements lay typically 10% from the measured ones, and within 25% four times in five, though small ones can be far off."}, "notes": ["The gradients are for atoms at rest. Vzz is the tensor's principal value of largest size. A coupling is the size of eQVzz/h, for the isotope's tabulated quadrupole moment Q (Stone, IAEA, INDC(NDS)-0833, 2021). A site's number counts its element's sites in the structure's order.", "Our tests had no ²H.", "The remaining notes are on the crystal's structure and ground state.", "The gap in r²SCAN is typically 20 to 30% too narrow, by our tests."], "structure": {"cell": {"a": 10.047, "c": 4.003}, "sites": [["Sr", "1a", 0, 0, 0], ["Sr", "3j", 0.4079, 0.1001, 0], ["Sr", "3k", 0.1098, 0.7169, 0.5], ["H", "3j", 0.121, 0.2746, 0], ["H", "3j", 0.4236, 0.3622, 0], ["H", "3k", 0.0501, 0.4396, 0.5], ["H", "3k", 0.2135, 0.1088, 0.5], ["Br", "1c", "1/3", "2/3", 0], ["Br", "1f", "2/3", "1/3", 0.5]], "relaxed_in": "r²SCAN", "starting_structure": "a calculated one from the Materials Project"}, "values": {"sites": {"Sr1": {"Vzz_1e21_V_per_m2": 3.05, "asymmetry": 0.0, "isotope": "87Sr", "quadrupole_coupling_size_MHz": 22.5, "highest_NQR_line_MHz": 3.75}, "Sr2": {"Vzz_1e21_V_per_m2": -1.47, "asymmetry": 0.25, "isotope": "87Sr", "quadrupole_coupling_size_MHz": 10.8, "highest_NQR_line_MHz": 1.79}, "Sr3": {"Vzz_1e21_V_per_m2": 3.15, "asymmetry": 0.17, "isotope": "87Sr", "quadrupole_coupling_size_MHz": 23.2, "highest_NQR_line_MHz": 3.86}, "H1": {"Vzz_1e21_V_per_m2": 0.057, "asymmetry": 0.69, "isotope": "2H", "quadrupole_coupling_size_MHz": 0.0039, "highest_NQR_line_MHz": 0.0036}, "H2": {"Vzz_1e21_V_per_m2": 0.027, "asymmetry": 0.68, "isotope": "2H", "quadrupole_coupling_size_MHz": 0.0018, "highest_NQR_line_MHz": 0.0017}, "H3": {"Vzz_1e21_V_per_m2": -0.048, "asymmetry": 0.76, "isotope": "2H", "quadrupole_coupling_size_MHz": 0.0033, "highest_NQR_line_MHz": 0.0031}, "H4": {"Vzz_1e21_V_per_m2": 0.022, "asymmetry": 0.64, "isotope": "2H", "quadrupole_coupling_size_MHz": 0.0015, "highest_NQR_line_MHz": 0.0014}, "Br1": {"Vzz_1e21_V_per_m2": 1.03, "asymmetry": 0.0, "Vzz_axis": "along c", "isotope": "79Br", "quadrupole_coupling_size_MHz": 7.66, "highest_NQR_line_MHz": 3.83}, "Br2": {"Vzz_1e21_V_per_m2": 1.6, "asymmetry": 0.0, "Vzz_axis": "along c", "isotope": "79Br", "quadrupole_coupling_size_MHz": 11.9, "highest_NQR_line_MHz": 5.96}}}, "ground_state": {"method": "r²SCAN", "program": "dft", "energy_above_hull_meV_per_atom": 0, "magnetic_order": "none"}, "notes_on_the_results": {"notes": ["By Löwdin's projections, Br1's p orbital along the axis of Vzz holds 1.77 electrons, and the two across it 1.77 each on average; Br2's p orbital along the axis of Vzz holds 1.76 electrons, and the two across it 1.77 each on average. These counts move charge from anions to cations, so they compare only between sites with like neighbours, and to about 0.03 electron. In our tests an imbalance of under 0.2 electron followed the gradient poorly."]}, "run_times": {"this_property": ["r²SCAN single point with electric field gradients (21 atoms, 144 k-points): 10 s on 4 vCPUs (AMD EPYC).", "r²SCAN single point (21 atoms, 144 k-points): 21 s on 4 vCPUs (AMD EPYC).", "Together these used 2.1 vCPU-minutes."]}}